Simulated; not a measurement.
{"formula": "CdSiP2", "space_group": "I-42d", "property": "the gap and the moments in a hybrid functional", "method": {"name": "a hybrid functional, starting from the crystal as relaxed in r²SCAN", "program": "dft", "settings": {"hybrid": "PBE0"}, "run_in": "PBE0", "as_run": ["The DFT code calculated the crystal as relaxed in r²SCAN, with no atom moved, in PBE0, which has 25% exact exchange at every range, with the rest of exchange and correlation from PBE."], "in_general": "Bands and any moments are made self-consistent in the hybrid from the ground state's magnetic order, with atoms held and without spin–orbit coupling. The less a crystal screens, the more exact exchange it needs. In our tests against 125 nonmagnetic solids' measured gaps, HSE06 was mostly nearer where PBE0 gave under 5 eV, which averaged 0.5 too wide. PBE0 was nearer above. Beyond 6.5 eV both fell short. The DFT code gives the levels and the moments, and our own scripts find the band edges among them."}, "notes": ["The DFT code calculated the crystal as relaxed in r²SCAN, with no atom moved, in PBE0, which has 25% exact exchange at every range, with the rest of exchange and correlation from PBE."], "values": {"band_gap_by_PBE0_in_eV": 2.66}, "structure": {"cell": {"a": 5.696, "c": 10.476}, "sites": [["Cd", "4a", 0, 0, 0], ["Si", "4b", 0, 0, 0.5], ["P", "8d", 0.2963, 0.25, 0.125]], "relaxed_in": "r²SCAN", "starting_structure": "a calculated one from the Open Quantum Materials Database"}, "notes_on_the_results": {"notes": ["Band gap (PBE0): 2.66 eV, direct, at Γ. r²SCAN's own gap is 1.60 eV, and direct."]}, "run_times": {"this_calculation": ["PBE0 single point with band energies (8 atoms, 75 k-points, bands at 3 k-points): 39 s on 16 vCPUs (Intel Xeon)."]}}